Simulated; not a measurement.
{"step": "CHCHCCCH2CHC* + O* → CCHCH2CCCHC* + OH*", "face": "Ir(111)", "about": "Part of a network of reactions for the thermal atomic layer deposition of Ir on itself. The slab was cut from the crystal at rev-vdW-DF2's lattice (a = 3.859 Å), and is 11.1 Å thick, with its lowest 67% of atoms held. In rev-vdW-DF2's tests of this slab with Cl, CO and an adatom, a finer k-mesh than the energies' moved an energy of adsorption by up to 0.02 eV (1.0%), a wider cell (where the site was the same) by 0.05 eV (2.3%), and more held layers by 0.06 eV (2.9%), where the percentages are of those energies' mean size.", "method": "Plane-wave PAW DFT in our DFT code. rev-vdW-DF2 made the structures and vibrations, from starts that learned potentials proposed, and r²SCAN+rVV10, optB88-vdW and RPBE are single points on those structures. optB88-vdW is close kin to rev-vdW-DF2, so their agreement shows little, and RPBE has no dispersion, so it binds large fragments too weakly. A star marks what is adsorbed. Each fragment is alone in its cell on a clean face, where a film that grows is crowded and rough. Energies are electronic, with no zero-point energy unless they say so. The slab is Ir96, with its lowest 64 atoms held, in a cell of 1.03 nm² by 27.5 Å, with a dipole correction. Its k-mesh is 2×2 shifted for structures and 3×3 shifted for energies, which are extrapolated from a Gaussian smearing of 0.2 eV. Each energy had a search for lower electronic states. rev-vdW-DF2's also tested for a magnet, and the other methods have spin only where it found one. Wavenumbers are with the slab held still, so by the reduced mass the stretch of a bond to one of its atoms is too low, by up to about half where that atom is much the lighter. Reactants and products are each at their lowest found, and apart, from runs that aren't among those timed here. Atoms count as bonded within 1.22 times the sum of their covalent radii plus 0.1 Å, and hollows of different stacking aren't told apart.", "search": "The learned potential PET-MAD began 18 scans and 40 guesses with the bonds half made, and refined the lowest, which it also tried at 24 other places. Another learned potential climbed from 32 copies of the lowest tops. DFT tried 4 of the lowest paths, and a lower one may exist. Moves between sites and conformers are taken to be faster than the step. One calculator jumped between all these structures, which is the likely cause of any warning on its trajectory's energy.", "known_errors": ["Against 15 barriers of small molecules on Ru, Rh, Ir and NiAl, derived from measurements (three are those of functionals that match molecular beams, one of them RPBE), the mean absolute error was 0.41 eV (46% of the mean size) in rev-vdW-DF2, 0.50 (55%) in r²SCAN+rVV10, 0.35 (39%) in optB88-vdW and 0.16 (18%) in RPBE. On average rev-vdW-DF2 put the 7 from the gas 0.56 eV (77%) too low, the 5 splittings on the surface 0.29 eV (31%) too low and the 3 recombinations 0.28 eV (22%) too high. In rev-vdW-DF2, 29 differences between them of over 0.2 eV (0.87 on average) were 58% off, and 86% had the right sign. So rev-vdW-DF2 missed our pass mark (0.2 eV and 25%, with differences under 50% off and 85% right in sign). RPBE met it. Trends between faces are barely tested. No measured case had a halogen, a precursor or a large ligand, or was on Mo or a silicide.", "A random 162 steps were searched again on PET-MAD alone, about three times as hard and from another seed. In rev-vdW-DF2 its top was over 0.1 eV lower (about 14% of a typical barrier) in 24, and that much higher in 11. Only 10 of the lower ones were converged saddles that lead to the products, and those were at most 0.5 eV lower.", "As a test of the program alone, VASP made r²SCAN+rVV10 single points on the same structures for 1099 steps of smaller fragments without spin. Its barriers differed from our DFT code's by a mean 0.004 eV (0.6% of their mean size), and by at most 0.03."], "outcome": "The top is a saddle that was converged on DFT's forces, with a negative curvature along its mode. DFT relaxations from its two sides gave the structures before and after it. Those could stop at 0.05 eV/Å, so either may be a shelf and no true minimum.", "top_above_the_reactants_eV": {"rev-vdW-DF2": 1.72, "r²SCAN+rVV10": 1.89, "optB88-vdW": 1.77, "RPBE": 1.72, "range": "0.17 eV, 10% of their mean size (0.17 eV without RPBE)"}, "reaction_energy_eV": {"rev-vdW-DF2": 0.53, "r²SCAN+rVV10": 0.49, "optB88-vdW": 0.59, "RPBE": 0.52, "range": "0.10 eV, 19% of their mean size (0.10 eV without RPBE)", "signs": "agree"}, "rates": {"about": "By transition-state theory, at kT/h over the highest in free energy of the top and the two sides, with no tunnelling, diffusion or count of equivalent paths. Where two fragments meet, a constant is per site, and is to be multiplied by both coverages. The adsorbate's atoms vibrate harmonically on a rigid slab, with imaginary modes and those under 50 cm⁻¹ raised to that, which understates the entropy of what is loosely bound.", "°C": [200, 300, 400], "forward": {"rev-vdW-DF2_zero_point_change_to_the_top_eV": -0.15, "rev-vdW-DF2_prefactor_over_the_top_at_300_°C_per_s": "1.4e+13", "log10_rate_constant_per_s": {"rev-vdW-DF2": [-3.7, -0.7, 1.4], "r²SCAN+rVV10": [-5.5, -2.2, 0.2], "optB88-vdW": [-4.2, -1.1, 1.1], "RPBE": [-3.7, -0.7, 1.4], "range": [1.8, 1.5, 1.2], "range_without_RPBE": [1.8, 1.5, 1.2]}}, "backward": {"rev-vdW-DF2_zero_point_change_to_the_top_eV": -0.14, "rev-vdW-DF2_prefactor_over_the_top_at_300_°C_per_s": "5.3e+12", "log10_rate_constant_per_s": {"rev-vdW-DF2": [1.4, 3.4, 4.8], "r²SCAN+rVV10": [-0.8, 1.6, 3.2], "optB88-vdW": [1.6, 3.5, 4.9], "RPBE": [1.4, 3.4, 4.8], "range": [2.4, 1.9, 1.7], "range_without_RPBE": [2.4, 1.9, 1.7]}}}, "in_rev-vdW-DF2": {"apart": {"CHCHCCCH2CHC*": "C to 3 Ir; C to 1 Ir (×2); C to 2 Ir (×3)", "O*": "O to 3 Ir", "CCHCH2CCCHC*": "C to 3 Ir (×2); C to 1 Ir (×2); C to 2 Ir (×2)", "OH*": "O to 2 Ir"}, "along_the_path": {"before": {"eV_against_the_top_on_the_structures_mesh": -0.39, "parting_C11–H12_Å": 1.1, "forming_H12–O13_Å": 2.09, "bonded": "C to 3 Ir; C to 1 Ir (×2); C to 2 Ir (×3); O to 1 Ir"}, "top": {"eV_against_the_top_on_the_structures_mesh": 0.0, "parting_C11–H12_Å": 1.3, "forming_H12–O13_Å": 1.32, "bonded": "C to 3 Ir; C to 1 Ir (×2); C to 2 Ir (×3); O to 1 Ir"}, "after": {"eV_against_the_top_on_the_structures_mesh": -1.02, "parting_C11–H12_Å": 2.81, "forming_H12–O13_Å": 0.98, "bonded": "C to 3 Ir (×2); C to 1 Ir (×2); C to 2 Ir (×2); O to 1 Ir"}}, "at_the_top": {"bonds_to_the_slab_Å": {"C1–Ir(s)": [1.95, 2.03, 2.1], "C2–Ir(s)": [2.24], "C7–Ir(s)": [2.01, 2.32], "C8–Ir(s)": [2.1, 2.1], "C9–Ir(s)": [2.23], "C11–Ir(s)": [2.03, 2.11], "O13–Ir(s)": [1.86]}, "own_bonds_Å": {"C1–C2": 1.42, "C2–C4": 1.51, "C4–C7": 1.51, "C7–C8": 1.4, "C8–C9": 1.42, "C9–C11": 1.46, "C11–H12": 1.3}, "bader_charge_e": -1.28, "bader_charges_e": {"C1": -0.38, "C2": -0.05, "C4": 0.07, "C7": -0.13, "C8": -0.26, "C9": -0.02, "C11": -0.37, "O13": -0.75}, "work_function_eV": {"clean": 5.75, "with_it": 4.85}, "d_band_centre_of_the_bonded_atoms_when_clean_eV": -2.13, "largest_move_of_a_slab_atom_Å": 0.31, "wavenumbers_cm-1": "1415i 145 196 239 263 291 312 353 386 406 425 462 497 524 570 586 653 667 719 831 844 862 886 944 968 1069 1093 1136 1163 1229 1250 1343 1408 1424 1496 2901 2983 3031 3050", "structure_Å": "C1 0.00 0.00 1.32; C2 0.16 1.10 2.21; H3 -0.70 1.53 2.74; C4 1.53 1.21 2.83; H5 1.58 0.60 3.75; H6 1.76 2.25 3.10; C7 2.52 0.71 1.80; C8 3.10 -0.56 1.73; C9 4.12 -1.46 2.14; H10 4.86 -1.15 2.89; C11 4.15 -2.80 1.56; H12 4.27 -3.98 2.12; O13 4.32 -5.29 1.99; Ir(s) -1.28 -0.77 0.06; Ir(s) 1.58 -0.78 0.30; Ir(s) 0.13 1.67 0.04; Ir(s) 2.91 1.71 0.09; Ir(s) 4.35 -0.70 0.05; Ir(s) 2.84 -3.15 0.05; Ir(s) 5.65 -3.10 0.09; Ir(s) 4.24 -5.49 0.14"}}, "run_times": ["a search for a fragment's poses with the learned potential PET-MAD (108 atoms): 803 s on 16 vCPUs (AMD EPYC).", "a search for a step's saddles with the learned potential PET-MAD (109 atoms): 1,818 s on 16 vCPUs (AMD EPYC).", "rev-vdW-DF2 search for a saddle and its ends in our DFT code, with the learned potential PET-MAD choosing the steps, 2 runs (109 atoms): 686 to 1,330 s each on 16 vCPUs (AMD EPYC).", "rev-vdW-DF2 relaxation of a slab in our DFT code (96 atoms): 58 s on 16 vCPUs (AMD EPYC).", "rev-vdW-DF2 single point on a slab in our DFT code, with a search for lower electronic states, 3 runs (96 to 109 atoms): 30 to 667 s each on 16 vCPUs (AMD EPYC).", "r²SCAN+rVV10 single point on a slab in our DFT code, with a search for lower electronic states, 2 runs (96 to 109 atoms): 206 to 355 s each on 16 vCPUs (AMD EPYC).", "optB88-vdW single point on a slab in our DFT code, with a search for lower electronic states, 2 runs (96 to 109 atoms): 52 to 103 s each on 16 vCPUs (AMD EPYC).", "RPBE single point on a slab in our DFT code, with a search for lower electronic states, 2 runs (96 to 109 atoms): 39 to 88 s each on 16 vCPUs (AMD EPYC).", "searches for saddles and their ends with a learned potential, and not DFT (109 atoms): 14 s on one shared H100.", "rev-vdW-DF2 force constants of an adsorbate by finite differences in our DFT code, 3 runs (109 atoms): 604 to 910 s each on 16 vCPUs (AMD EPYC)."]}